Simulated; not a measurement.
{"formula": "Y4InSi", "space_group": "P2_1/m", "property": "magnetic ground state among collinear orders", "method": {"name": "r²SCAN", "program": "dft", "known_error": "On metals with no moment on V to Ni or in an f shell in our tests, it told rightly whether a magnet has a net moment or is an antiferromagnet in 4 of 7, gave moments to 7 of 18 that have no magnetic order, and made weak magnets' moments several times too large. Its competing phases and elements may have used any of our builds. Put on one zero, their energies agreed within 0.13 meV per atom in nine of ten, but about one magnetic run in fifty ended in another state."}, "notes": ["The moments are spins alone, and a site's is that within a sphere whose radius is about 0.4 of its atom's shortest bond.", "A label such as Y1 counts that element's sites, in the structure's order.", "The polarisation is averaged over about 0.1 eV."], "caution": "Some of these results are doubtful; see the notes after them.", "values": {"magnetic_order": "ferromagnetic", "kind_of_order_is_decided_in_this_method": false, "net_moment_μB_per_formula_unit": 0.8, "magnetisation_T": 0.057, "site_moments_μB": {"Y1": 0.04, "Y2": 0.14, "Y3": 0.09, "In": -0.03}, "spin_polarisation_at_fermi_level_percent": 41, "list_of_orders": [{"order": "parallel spins", "energy_meV_per_magnetic_atom": 0}, {"order": "no moments", "energy_meV_per_magnetic_atom": 12.9}]}, "structure": {"cell": {"a": 5.767, "b": 6.728, "c": 8.586, "beta": 99.72}, "sites": [["Y", "2e", 0.1515, 0.25, 0.0534], ["Y", "2e", 0.8076, 0.25, 0.6383], ["Y", "4f", 0.331, 0.5085, 0.746], ["In", "2e", 0.2348, 0.25, 0.4201], ["Si", "2e", 0.6507, 0.25, 0.9605]], "relaxed_in": "r²SCAN", "starting_structure": "a calculated one from the Alexandria database"}, "ground_state": {"method": "r²SCAN", "program": "dft", "energy_above_hull_meV_per_atom": 61}, "notes_on_the_results": {"notes": ["By their coarse meshes of k-points, the list's energies can be several meV off.", "The magnetic order is undecided, since a rougher run with opposed spins, which are slight within the atomic spheres, ended near or below parallel spins and wasn't followed up. The values are for the lowest of the other states. DFT often gives a metal weak moments that the real one lacks, so this one's may not be real.", "No state is clearly lower than this one, of those found from eight collinear starts. The list's distances and energies, per magnetic atom, are from rougher runs with fewer k-points, on the structure relaxed from parallel spins. With the two compared states relaxed and with the full k-points, the best other state lies 11.3 meV per magnetic atom higher. One rougher run, whose opposed spins are slight within the atomic spheres, ended 3.0 meV per magnetic atom above parallel spins, and isn't counted among the other states. So parallel spins may lead by less or not at all. The atoms that count as magnetic here are 3/4 of the Y."]}}